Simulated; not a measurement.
{"formula": "ScRhZn2", "space_group": "I4/mmm", "property": "plasma frequency and Fermi velocity", "method": {"name": "r²SCAN", "program": "The DFT code and BoltzTraP2 26.3.1", "known_error": "In our tests on 28 metals, its plasma frequencies missed the measured ones by 13% in the median and were mostly too high, most of all in the magnets Fe and FeSn, at 1.7 and 2.6 times the measured."}, "notes": ["BoltzTraP2 interpolated the bands from 301 irreducible k-points. The sums over the Fermi surface are at 300 K, without spin–orbit coupling. The plasma frequency is Drude's, unscreened. All electrons are taken to have one mean free path λ, which isn't calculated. Correlations that make electrons heavier are left out."], "structure": {"cell": {"a": 3.872, "c": 8.088}, "sites": [["Sc", "2a", 0, 0, 0], ["Rh", "2b", 0, 0, 0.5], ["Zn", "4d", 0, 0.5, 0.25]], "relaxed_in": "r²SCAN", "starting_structure": "a calculated one from the Alexandria database"}, "values": {"plasma_frequency_eV": 5.41, "rms_fermi_velocity_1e5_m_per_s": 7.54, "resistivity_times_mean_free_path_1e-16_ohm_m2": 12.9, "lowest_plasma_frequency_eV": 4.45, "highest_plasma_frequency_eV": 5.83, "resistivity_times_mean_free_path_along_best_axis_1e-16_ohm_m2": 11.3, "resistivity_times_mean_free_path_along_worst_axis_1e-16_ohm_m2": 18.3}, "ground_state": {"method": "r²SCAN", "program": "dft", "energy_above_hull_meV_per_atom": 58, "magnetic_order": "none"}, "notes_on_the_results": {"notes": ["The plasma frequency is 5.83 eV in the ab plane and 4.45 along c, with a root mean square of 5.41. On their own k-mesh, these sums have 0.30 states per eV and atom at the Fermi level.", "The resistivity times λ is 11.3 × 10⁻¹⁶ Ω m² in the ab plane and 18.3 along c, with a harmonic mean of 12.9."]}, "run_times": {"this_property": ["r²SCAN single point with band energies, 3 runs (4 atoms, 800 k-points): from 7 s (bands at 114 k-points) to 14 s (bands at 320 k-points) on 4 vCPUs (AMD EPYC), summing to 29 s.", "BoltzTraP2, band interpolation and Boltzmann transport, 2 runs (4 atoms, 3 bands): 8 s (114 irreducible k-points) and 8 s (301 irreducible k-points) on 4 vCPUs (AMD EPYC).", "Together these used 3.0 vCPU-minutes."]}}